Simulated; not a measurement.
{"formula": "Cu2CdSnTe4", "space_group": "I-42m", "property": "point defect", "of": {"defect": "Cu on Sn's site"}, "method": {"name": "HSE06 supercell at one k-point, with the atoms held where r²SCAN+rVV10 left them after a search in PBEsol, and corrected for its size", "program": "VASP 6.6.1, with our DFT code for the band gap and the permittivities, and pydefect 0.10.1 for the correction", "known_error": "This sort of defect wasn't checked systematically, but donors' levels deeper than 0.1 eV were 0.3 eV from measured ones on average, and anion vacancies' 0.5 eV."}, "notes": ["Only the nearest neighbours are listed, so longer bonds may be left out.", "The remaining notes are on the crystal's structure and ground state.", "r²SCAN+rVV10 puts Cu's and Ag's filled d levels too high, so such a compound's gap is typically 0.6 to 1.1 eV too narrow, and can close.", "With spin–orbit coupling a gap in r²SCAN+rVV10 is usually too narrow, so it needn't be nearer the real one than the gap without."], "caution": "Some of these results are doubtful; see the notes after them.", "values": {"host_band_gap_eV": 0.71, "further_charges_may_be_stable": true}, "structure": {"cell": {"a": 6.218, "c": 12.299}, "sites": [["Cu", "4d", 0, 0.5, 0.25], ["Cd", "2a", 0, 0, 0], ["Sn", "2b", 0, 0, 0.5], ["Te", "8i", 0.2479, 0.2479, 0.358]], "relaxed_in": "r²SCAN+rVV10", "starting_structure": "a calculated one from the Materials Project"}, "ground_state": {"method": "r²SCAN+rVV10", "program": "our DFT code", "energy_above_hull_meV_per_atom": 12, "magnetic_order": "none"}, "notes_on_the_results": {"notes": ["Charges from +1 to −3 were calculated, in a supercell of 48 atoms whose images lie 11.6 Å apart. There, at one mean-value k-point, away from Γ, VASP relaxed 14 defect structures with PBEsol, and then, with r²SCAN+rVV10, the best at each charge that the defect held. A relaxation stops, often at its first step in the second functional, once it is predicted to gain under 4 meV more in the first or 8 meV in the second, and that gain is counted. One that runs out of steps may have up to 50 meV left. The size correction (after Kumagai and Oba) uses a static permittivity of 12.9 to 13.7 by axis, from our DFT code's perturbation theory with r²SCAN. That functional gives this crystal a direct gap of only 0.21 eV, so the permittivity is a rough one, from a coarse k-mesh that avoids the points of high symmetry.", "VASP then ran HSE06 on five of the defect's structures and on the perfect cell, with the atoms held. Those are the states that were stable in r²SCAN or might become so, and the hybrid hasn't tested any other charge. The valence-band top is the perfect cell's highest level, moved by r²SCAN's step from its k-point to the true top, and the gap of 0.7 eV is HSE06's by our DFT code. Spin–orbit coupling is left out, and may narrow that gap by up to a few tenths of an eV.", "A carrier is widely spread in the hybrid. In so small a cell its exchange with itself and the size correction then make its level too deep, so that isn't settled. In our tests such acceptors came out 0.15 to 0.35 eV deeper than measured.", "As the Fermi level rises through the gap, the defect's charge goes from 0 to −1, then −2. (0/−1) isn't settled, and came out 0.22 eV above the valence-band top and 0.48 eV below the conduction-band bottom. (−1/−2) lies 0.55 eV above the valence-band top and 0.16 eV below the conduction-band bottom. No positive state was found to be stable in the gap (though the crossing (+1/0) lies only 0.10 eV inside the valence band).", "Counting from the valence-band top, the study from r²SCAN+rVV10's energies, in the same gap, has (0/−2) at 0.04 eV. Not all of that study's levels are settled.", "At a charge of −2, with one unpaired electron and 43% of the atoms' spin on one Cu and two Te, it has 4 Te at 2.57 Å, where Sn had 4 Te at 2.79 Å. At a charge of −1, it has 4 Te at 2.55 to 2.58 Å, where Sn had 4 Te at 2.79 Å. At a charge of 0, with one unpaired electron and 44% of the atoms' spin on three Te and one Cu, it has 4 Te at 2.55 to 2.58 Å, where Sn had 4 Te at 2.79 Å.", "At a charge of 0 and −1 a carrier has a wide orbital, which in so small a cell gains up to 0.09 eV too much by exchange with itself, so it may be bound that much less.", "Where Cu has a partly filled d or f shell, its levels are less sure, since its structures and spins are r²SCAN's, and a hybrid too can misplace such a shell. That near the conduction-band bottom, and at so high a charge, (−1/−2) may not lie in the gap at all, given the error of the correction for the cell's size. Not every starting structure settled in the search for a distortion that traps a hole at a charge of −1, so a lower state at a charge of 0 may have been missed.", "The closed shell at a charge of −3 didn't come out stable, but may be, since in r²SCAN the size correction and the valence-band top's move to HSE06's come to over two thirds of its level's height."]}, "run_times": {"this_property": ["Our DFT code, r²SCAN single point, 2 runs (8 atoms): 9 s (36 k-points) and 13 s (144 k-points) on 4 vCPUs (AMD EPYC).", "Our DFT code, r²SCAN single point with band energies, 4 runs (8 atoms): from 9 s (5×5×5 k-mesh, bands at 3 k-points) to 23 s (5×5×5 k-mesh, bands at 61 k-points) on 4 vCPUs (AMD EPYC), summing to 54 s.", "Our DFT code, HSE06 single point with band energies, 2 runs (8 atoms, 75 k-points): 79 s (bands at 2 k-points) and 1.8 min (bands at 3 k-points) on 16 vCPUs (AMD EPYC).", "Our DFT code, HSE06 single point (8 atoms, 75 k-points): 40 s on 16 vCPUs (AMD EPYC).", "Our DFT code, r²SCAN DFPT permittivity and Born charges with their ground state (8 atoms, 32 k-points): 8.8 min on 4 vCPUs (AMD EPYC).", "Our DFT code, r²SCAN DFPT Γ-point phonons with their ground state (8 atoms, 32 k-points): 29 min on 4 vCPUs (AMD EPYC).", "pydefect, finite-size charge corrections, 19 runs: 2 to 3 s each on 4 vCPUs, summing to 43 s.", "Its runs, timed or not, include those on the perfect crystal, and the semilocal search for the defect's structures."]}}